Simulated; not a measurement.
{"formula": "SnPO3F", "space_group": "P2_1/c", "property": "point defect", "of": {"defect": "O on F's site"}, "method": {"name": "HSE06 supercell at one k-point, with the atoms held where r²SCAN+rVV10 left them after a search in PBEsol, and corrected for its size", "program": "VASP 6.6.1, with our DFT code for the band gap and the permittivities, and pydefect 0.10.1 for the correction", "known_error": "This sort of defect wasn't checked systematically, but donors' levels deeper than 0.1 eV were 0.3 eV from measured ones on average, and anion vacancies' 0.5 eV; it binds localised holes less deeply than our study in r²SCAN, by up to 2 eV in the widest gaps."}, "notes": ["Charges from +1 to −1 were calculated, in a supercell of 96 atoms whose images lie 10.3 Å apart. There, at one mean-value k-point, away from Γ, VASP relaxed eleven defect structures with PBEsol, and then, with r²SCAN+rVV10, the best at each charge that the defect held. A relaxation stops, often at its first step in the second functional, once it is predicted to gain under 4 meV more in the first or 8 meV in the second, and that gain is counted. One that runs out of steps may have up to 50 meV left. The size correction (after Kumagai and Oba) uses a static permittivity of 7.8 to 8.9 by axis.", "Only the nearest neighbours are listed, so longer bonds may be left out.", "The remaining notes are on the crystal's structure and ground state.", "The gap in r²SCAN+rVV10 is typically 20 to 30% too narrow, by our tests."], "caution": "Some of these results are doubtful; see the notes after them.", "values": {"host_band_gap_eV": 4.45, "stable_charges": [1, -1], "transition_levels": [{"charges": "+1/-1", "above_valence_band_eV": 1.06, "below_conduction_band_eV": 3.39}]}, "structure": {"cell": {"a": 4.623, "b": 12.443, "c": 6.099, "beta": 98.1}, "sites": [["Sn", "4e", 0.0289, 0.1249, 0.2655], ["P", "4e", 0.4029, 0.6483, 0.8419], ["O", "4e", 0.2132, 0.7302, 0.7071], ["O", "4e", 0.2401, 0.5752, 0.9829], ["O", "4e", 0.3138, 0.1948, 0.5387], ["F", "4e", 0.4998, 0.5718, 0.6614]], "relaxed_in": "r²SCAN+rVV10", "starting_structure": "a calculated one from the Materials Project"}, "ground_state": {"method": "r²SCAN+rVV10", "program": "our DFT code", "energy_above_hull_meV_per_atom": 0, "magnetic_order": "none"}, "notes_on_the_results": {"notes": ["VASP then ran HSE06 on three of the defect's structures and on the perfect cell, with the atoms held. Those are the states that were stable in r²SCAN or might become so, and the hybrid hasn't tested any other charge. The valence-band top is the perfect cell's highest level, moved by r²SCAN's step from its k-point to the true top, and the gap of 4.5 eV is HSE06's by our DFT code. These values leave out spin–orbit coupling, which narrows the ground state's gap by 0.02 eV.", "As the Fermi level rises through the gap, the defect's charge goes from +1 to −1. (+1/−1) lies 1.06 eV above the valence-band top and 3.39 eV below the conduction-band bottom. It takes more than one electron at once (negative U), and there the charge 0 lies 0.13 eV higher.", "Counting from the valence-band top, the study from r²SCAN+rVV10's energies, in the same gap, has (+1/0) unsettled at 0.35 eV; (0/−1) at 1.56 eV. That study's energy at a charge of 0 isn't plain r²SCAN's, whose self-interaction tends to spread a carrier. The trapped hole's energy is taken from its orbital, as calculated in the same structure without that carrier.", "At a charge of −1, it has 1 P at 1.50 Å, where F had 1 P at 1.57 Å, and lies 0.3 Å off the site. At a charge of +1, it has 1 P at 1.58 Å and 1 Sn at 2.02 Å, where F had 1 P at 1.57 Å, and lies 0.7 Å off the site, and one Sn atom has moved 1.1 Å towards the defect's site.", "With self-interaction taken out, the study in r²SCAN traps a hole 1.56 eV from the valence-band top, at a charge of 0. Methods can differ by half an eV or more on such a carrier, even on one structure.", "HSE06 often makes so wide a gap too narrow, by a few tenths of an eV or, in the widest, by over 2 eV, so levels may lie further from one edge or both than is given, and one just inside the true gap may be missed."]}, "run_times": {"this_property": ["Our DFT code, r²SCAN single point (24 atoms, 24 k-points): 14 s on 4 vCPUs (AMD EPYC).", "Our DFT code, r²SCAN single point (24 atoms, 112 k-points): 11 s on 16 vCPUs (AMD EPYC).", "Our DFT code, r²SCAN single point with band energies, 3 runs (24 atoms): from 7 s (24 k-points, bands at 24 k-points) to 13 s (56 k-points, bands at 4 k-points) on 16 vCPUs (AMD EPYC), summing to 33 s.", "Our DFT code, HSE06 single point with band energies (24 atoms, 18 k-points, bands at 1 k-point): 2.1 min on 16 vCPUs (AMD EPYC).", "Our DFT code, r²SCAN DFPT Γ-point phonons, permittivity and Born charges with their ground state (24 atoms, 24 k-points, further k-points of its own for the field's response): 65 s on 16 vCPUs (AMD EPYC).", "pydefect, finite-size charge corrections, 24 runs: 2 to 5 s each on 4 vCPUs (AMD EPYC), summing to 81 s.", "Its runs, timed or not, include those on the perfect crystal, and the semilocal search for the defect's structures."]}}